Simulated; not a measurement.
{"formula": "Rb2TlYF6", "space_group": "P2_1/c", "property": "relaxed structure and formation energy", "method": {"name": "r²SCAN", "program": "our DFT code", "known_error": "On oxides and halides in our tests, it missed measured formation enthalpies by 0.07 eV per atom and volumes by 1% on average. Its competing phases and elements may have used any of our builds. Put on one zero, their energies agreed within 0.13 meV per atom in nine of ten, but about one magnetic run in fifty ended in another state."}, "notes": ["A learned potential took the relaxation's first steps, and DFT finished it. No distortion of lower symmetry was looked for, except any that an order of spins or orbitals brings, so the crystal may be unstable against one.", "The values with spin–orbit coupling rest on a further run, with no atom moved. All the others leave it out. In our tests on six compounds, our DFT code and VASP differed by 0.01 eV per atom on average in the coupling's effect on the formation energy.", "The hull is built from a list of measured and predicted phases of these elements, in the same method. Most of those were relaxed by a learned potential and then loosely by DFT, which in a few left the potential's cell as it was.", "In our tests the cohesive energies of 22 transition metals missed by 0.4 eV per atom on average, and a compound carries its elements' errors in proportion.", "Without spin–orbit coupling, which lowers free atoms of Tl, Pb, Bi and Po, the cohesive energy is too high.", "A label such as F1 counts that element's sites, in the structure's order.", "The formation energy is relative to bcc Rb, hcp Tl, hcp Y (ferromagnetic in r²SCAN, unlike the real metal; the moments lower that metal by about 40 meV per Y atom) and F₂ molecules.", "The gap of a halide in r²SCAN is typically 25 to 35% too narrow, by our tests.", "With spin–orbit coupling a gap in r²SCAN is usually too narrow, so it needn't be nearer the real one than the gap without."], "structure": {"cell": {"a": 6.552, "b": 6.81, "c": 11.287, "beta": 124.67}, "sites": [["Rb", "4e", 0.2293, 0.0493, 0.7463], ["Tl", "2a", 0, 0, 0], ["Y", "2d", 0.5, 0, 0.5], ["F", "4e", 0.1881, 0.1779, 0.4554], ["F", "4e", 0.2599, 0.7425, 0.4311], ["F", "4e", 0.3879, 0.0543, 0.2808]], "relaxed_in": "r²SCAN", "before_relaxation": {"source": "a calculated one from the Alexandria database", "space_group": "P2_1/c", "cell": {"a": 6.653, "b": 6.884, "c": 11.549, "beta": 124.73}, "sites": [["Rb", "4e", 0.232, 0.0462, 0.7461], ["Tl", "2a", 0, 0, 0], ["Y", "2d", 0.5, 0, 0.5], ["F", "4e", 0.1877, 0.1761, 0.4559], ["F", "4e", 0.2644, 0.7401, 0.4332], ["F", "4e", 0.3863, 0.053, 0.2825]]}}, "values": {"formation_energy_eV_per_atom": -3.336, "energy_above_hull_meV_per_atom": 38, "cohesive_energy_eV_per_atom": 4.63, "band_gap_eV": 5.61, "gap_is_direct": true, "least_direct_gap_eV": 5.61, "density_g_per_cm3": 4.64, "volume_Å3_per_atom": 20.71, "magnetic_order": "none", "formation_energy_with_spin_orbit_eV_per_atom": -3.316, "band_gap_with_spin_orbit_eV": 5.2, "least_direct_gap_with_spin_orbit_eV": 5.2, "dimensions_of_bonding": 3, "is_polar": false, "nearest_neighbours_Å": {"Y–F": 2.17, "Tl–F": 2.7, "Rb–F": 2.79}, "neighbours": {"Rb": "8 F at 2.79 to 3.51 Å [1 more F at 3.94 Å]", "Tl": "6 F (2 at 2.70, 2 at 2.73 and 2 at 2.78 Å) [TlF₆ octahedron, angles 83 to 97°]", "Y": "6 F (4 at 2.17 and 2 at 2.18 Å) [YF₆ octahedron]", "F1": "1 Y at 2.17 Å, 1 Tl at 2.70 Å and 3 Rb (1 at 2.82, 1 at 3.13 and 1 at 3.26 Å)", "F2": "1 Y at 2.18 Å, 1 Tl at 2.78 Å and 3 Rb (1 at 2.80, 1 at 3.00 and 1 at 3.51 Å)", "F3": "1 Y at 2.17 Å, 1 Tl at 2.73 Å and 2 Rb at 2.79 and 2.84 Å"}, "shortest_distances_of_other_pairs_Å": {"Rb–Tl": 3.83, "Rb–Y": 3.87}, "lowest_mixture_of_other_formulas": [{"formula": "Rb2YF5", "space_group": "Pnma", "share_of_atoms": 0.8, "formation_energy_eV_per_atom": -3.746, "structure_is_by_analogy": true}, {"formula": "TlF", "space_group": "Pbcm", "share_of_atoms": 0.2, "formation_energy_eV_per_atom": -1.882, "structure_is_from": "the Materials Project"}], "energy_above_that_mixture_meV_per_atom": 38}, "notes_on_the_results": {"notes": ["Through its 6 F, Tl shares corners with 6 Y. Through its 6 F, Y shares corners with 6 Tl. That count leaves out Rb.", "Another structure of this formula, one from the Materials Project in space group Fm-3m, lies 52 meV per atom above the crystal.", "No moments survive from a start with parallel spins.", "The band gap is direct, at the zone-boundary point k = (0.5, 0, 0). The valence bands are as high at the zone-boundary point k = (0, 0.5, 0.5), to within 0.01 eV. Here k is in the reciprocal axes of the conventional cell."]}, "run_times": {"relaxation_and_ground_state": ["The learned potential PET-MAD, first guess at the structure, which DFT may not use (20 atoms): 13 s on 4 vCPUs (Intel Xeon).", "Our DFT code, r²SCAN single point, 2 runs (20 atoms): 10 s (18 k-points) and 11 s (24 k-points, spin-polarised) on 4 vCPUs.", "Our DFT code, r²SCAN single point (20 atoms, 96 k-points): 12 s on 16 vCPUs (Intel Xeon).", "Our DFT code, r²SCAN relaxation (20 atoms, 24 k-points, 4 steps): 8 s on 16 vCPUs (Intel Xeon).", "Our DFT code, r²SCAN single point with band energies, 2 runs (20 atoms, 24 k-points): 9 s (bands at 80 k-points) and 12 s (bands at 32 k-points) on 16 vCPUs.", "Our DFT code, r²SCAN+SOC single point with band energies, 2 runs (20 atoms, 18 k-points): 9 s (with a search for the band edges over many further k-points) and 10 s (bands at 12 k-points) on 16 vCPUs (AMD EPYC).", "Together these used 18 vCPU-minutes."]}}